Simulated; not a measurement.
{"formula": "TiVO3", "space_group": "R-3", "property": "lattice thermal conductivity", "of": {"temperature_K": 600}, "method": {"name": "the phonons' Boltzmann equation with three-phonon, four-phonon and isotope scattering but none by spins, and wave-like tunnelling between branches, on forces from r²SCAN+U", "program": "The DFT code, phono3py 4.13 and FourPhonon 1.3, with our own scripts for the force constants", "known_error": "In our test of r²SCAN near 300 K on 44 crystals that are bonded in three dimensions, it lay typically 13% above single crystals' measured values and 50% above polycrystals', and one in ten was off by a factor of 2. None of those was a metal or a magnet, or held hydrogen."}, "notes": ["The crystal is taken as perfectly ordered, and any mixing of its elements on one kind of site, as in a solid solution, would usually lower the conductivity, and greatly if their masses differ widely.", "The conductivity is a mean over directions, for the perfect lattice as it is at 0 K, whether or not that survives to this temperature.", "The force constants were fitted to the forces in 70 randomly displaced supercells, with Born charges found by perturbation theory with PBEsol+U, on the crystal as relaxed in that, with a U of 2.4 eV on V.", "The forces are those of the antiferromagnetic state that was calculated, at 0 K. Heat that the spins carry is left out, and so is their scattering of phonons. That scattering would lower the lattice's part, above all where the spins are disordered. In our test at 300 K, MnF₂, MnO and MnTe, and NiO and Fe₂O₃ with a U, came out at 0.7 to 1.4 times their measured conductivities, but Cr₂O₃ at 3.4 times.", "The strongest bonds set the cubic forces' share, which says little of a loosely held atom.", "The carriers' medians are weighted by the heat that each mode carries, and that of the free path needn't be the product of the other two. These medians follow whichever modes still carry the heat, so more scattering can raise them.", "Branches are counted from the lowest at each wavevector.", "The phonons' mesh has 1,089 wavevectors, and a listed mode's share of the heat is that of all its equivalent wavevectors together. The modes nearest Γ also stand for the longer waves that the mesh misses, so their shares, and those of the lowest frequencies, depend on the mesh.", "Tunnelling between branches is in the conductivity, and is left out of the shares of the heat and of the medians.", "The grains' walls are taken to scatter every phonon. The values by axis within one grain have the bulk crystal's tunnelling.", "The heat capacity and the diffusivity too are the vibrations' alone.", "Wavevectors q are in the reciprocal axes of the conventional cell.", "The remaining notes are on the crystal's structure and ground state.", "In our tests on oxides, the gap in r²SCAN with a U missed measured ones by 0.5 eV on average, and was about as often too wide as too narrow.", "r²SCAN+U can choose the wrong magnetic order, or give one to a crystal that really has none."], "values": {"conductivity_W_per_m_K": 7.1, "conductivity_by_axis_W_per_m_K": {"a": 6.8, "b": 6.8, "c": 7.7}, "isotopically_pure_conductivity_W_per_m_K": 7.1, "conductivity_in_100_nm_grains_W_per_m_K": 5.2, "conductivity_by_axis_within_one_100_nm_grain_W_per_m_K": {"a": 5.0, "b": 5.0, "c": 5.7}, "frequency_below_which_heat_is_carried_in_100_nm_grains_cm-1": {"50%": 118, "90%": 274}, "percent_of_heat_by_the_lowest_three_branches_in_100_nm_grains": 74, "lattice_thermal_diffusivity_mm2_per_s": 2.0, "isochoric_heat_capacity_MJ_per_m3_K": 3.65, "heat_carriers": {"median_free_path_nm": 24, "median_speed_km_per_s": 4.1, "median_lifetime_ps": 4.7, "percent_of_heat_capacity_that_carries_half_the_heat": 0.76}, "frequency_below_which_heat_is_carried_cm-1": {"50%": 91, "90%": 247}, "percent_of_heat_by_frequency_cm-1": {"0 to 50": 20, "50 to 100": 35, "100 to 150": 20, "150 to 200": 8, "200 to 250": 8, "250 to 300": 4, "300 to 350": 3, "over 350": 3}, "percent_of_heat_by_branch": {"1": 28, "2": 26, "3": 26, "4": 2, "5": 1, "6": 2, "7 to 30": 14}, "modes_that_carry_the_most_heat": [{"branch": 3, "at": "q = (1/11, 0, 0)", "equivalent_wavevectors": 6, "frequency_cm-1": 57, "speed_km_per_s": 8.2, "lifetime_ps": 20, "percent_of_heat": 7.2}, {"branch": 1, "at": "q = (1/11, 0, 0)", "equivalent_wavevectors": 6, "frequency_cm-1": 27, "speed_km_per_s": 3.9, "lifetime_ps": 45, "percent_of_heat": 3.8}, {"branch": 1, "at": "q = (1/11, 0, 1/3)", "equivalent_wavevectors": 6, "frequency_cm-1": 43, "speed_km_per_s": 4.1, "lifetime_ps": 41, "percent_of_heat": 3.7}, {"branch": 2, "at": "q = (0, 1/11, 1/3)", "equivalent_wavevectors": 6, "frequency_cm-1": 46, "speed_km_per_s": 4.6, "lifetime_ps": 28, "percent_of_heat": 3.2}, {"branch": 3, "at": "q = (0, 0, 1/3)", "equivalent_wavevectors": 2, "frequency_cm-1": 60, "speed_km_per_s": 7.5, "lifetime_ps": 22, "percent_of_heat": 3.0}, {"branch": 2, "at": "q = (1/11, 0, 0)", "equivalent_wavevectors": 6, "frequency_cm-1": 34, "speed_km_per_s": 4.8, "lifetime_ps": 20, "percent_of_heat": 2.5}, {"branch": 1, "at": "q = (0, 1/11, 1/3)", "equivalent_wavevectors": 6, "frequency_cm-1": 43, "speed_km_per_s": 4.1, "lifetime_ps": 26, "percent_of_heat": 2.4}, {"branch": 3, "at": "q = (1/11, 0, 1/3)", "equivalent_wavevectors": 6, "frequency_cm-1": 84, "speed_km_per_s": 7.8, "lifetime_ps": 5.7, "percent_of_heat": 1.9}], "heat_capacity_weighted_anharmonic_linewidth_percent_of_frequency": 3.0, "cubic_forces_at_classical_thermal_displacements_percent_of_harmonic": 22, "four_phonon_percent_of_heat_carrying_phonons_scattering": 7, "tunnelling_percent_of_conductivity": 8}, "structure": {"cell": {"a": 5.081, "c": 14.081}, "sites": [["Ti", "6c", 0, 0, 0.1466], ["V", "6c", 0, 0, 0.3465], ["O", "18f", 0.0177, 0.3162, 0.7542]], "relaxed_in": "r²SCAN+U (U = 1.4 eV on Ti and 1 eV on V)", "starting_structure": "a calculated one from the Materials Project"}, "ground_state": {"method": "r²SCAN+U", "program": "dft", "energy_above_hull_meV_per_atom": 0, "magnetic_order": "antiferromagnetic"}, "notes_on_the_results": {"notes": ["The conductivity would be 7% higher without four-phonon scattering, and unchanged in the relaxation-time approximation.", "Our own correction for the longest sound waves, which phono3py's mesh samples poorly, gives 12% of the conductivity.", "Tunnelling isn't calculated again for the mean values without four-phonon scattering, with one isotope of each element and in grains, but is held at 0.59 W/(m K).", "By the fitted force constants, the lowest optical mode at Γ is 209 cm⁻¹, moving the atoms mostly along c, with 90% of its kinetic energy on Ti; and the lowest mode of the waves that double the cell, at q = (1/2, 0, 1/2), is 127 cm⁻¹, moving the atoms mostly perpendicular to c, with 69% of its kinetic energy on Ti, 19% on O and 12% on V.", "A separate calculation of its harmonic spectrum, by frozen waves, found no imaginary mode at its own wavevectors."]}, "run_times": {"this_property": ["Drawing of randomly displaced supercells: 3 s on 4 vCPUs (AMD EPYC).", "r²SCAN+U single point, 74 runs (spin-polarised): from 21 s (60 atoms, 2×2×2 k-mesh) to 2.3 min (100 atoms, 18 k-points) on 16 vCPUs (AMD EPYC), summing to 64 min.", "PBEsol+U single point (20 atoms, 49 k-points, spin-polarised): 12 s on 4 vCPUs (AMD EPYC).", "PBEsol+U single point, 2 runs (20 atoms, spin-polarised): 7 s (242 k-points) and 10 s (256 k-points) on 16 vCPUs (AMD EPYC).", "PBEsol+U relaxation (20 atoms, 100 k-points, spin-polarised, 7 steps): 15 s on 16 vCPUs (AMD EPYC).", "PBEsol+U single point with band energies, 2 runs (20 atoms, 242 k-points, spin-polarised): 13 s (bands at 41 k-points) and 17 s (bands at 119 k-points) on 16 vCPUs (AMD EPYC).", "PBEsol+U DFPT permittivity and Born charges with their ground state (20 atoms, 108 k-points, 256-point k-mesh for the field's response in a reduced basis, spin-polarised): 5.3 min on 16 vCPUs (AMD EPYC).", "phono3py and FourPhonon, phonon Boltzmann transport with three-phonon scattering and randomly sampled four-phonon processes, after a fit of force constants to given forces (10 atoms, 1,089 three-phonon q-points): 4.2 min on 16 vCPUs (AMD EPYC).", "Together these used 20 vCPU-hours."]}}